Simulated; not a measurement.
{"material": "amorphous Y₄₅Hf₂₁Si₂₀La₁₄ oxide", "family": "amorphous high-κ oxides", "design": {"base": "Y", "second": "Si", "second_percent": 20, "third": "La", "third_percent": 14, "fourth": "Hf", "fourth_percent": 21, "nitrogen": 0}, "nominal_atomic_percent": {"Hf": 7.76, "La": 5.18, "O": 63.03, "Si": 7.39, "Y": 16.64}, "method": "One cell of this glass, which learned potentials quenched from the melt and DFT then relaxed. One cell's values scatter about the glass's. Springs kept the hot anions from pairing. So fast a quench leaves more disorder than a real glass has, and the composition may really crystallise or unmix. VASP then calculated the cells in r²SCAN+rVV10 at one k-point, without spin. A cell counts as relaxed if no force is over 0.15 eV/Å. A learned potential proposes how the ions follow a strain or a field, and directions in which it slides are pinned. That can leave one cell's modulus a fifth too high. The moduli are Voigt's averages, an upper bound. Neighbours are counted within 1.32 times the cation's usual distance to its three nearest anions, and their means are over the cations. The mean bond length averages each kind of bond's median. The formation energy is from the elements' crystals and molecules, whose runs had their own cutoff and k-meshes, with no correction. The electrons' responses are plain r²SCAN's. The spectrum is of independent electrons on a finer mesh, with the empty bands raised by HSE06's shift. Tauc's line is fitted where α is 30,000 to 200,000 per cm, and no gap is given where it ends well below the cells' lowest transitions. The index is at 633 nm, from ε∞ in a finite field, with that spectrum's dispersion.", "check_against_measurements": {"summary": "Against measurements on dense films and bulk glasses of oxides and oxynitrides, this method's mean error, and its root-mean-square error in a change, were: density 1% low and 5% (45 cases); Young's modulus 18% low and 21% (29 cases); index 1% high and 3% (34 cases); dielectric constant κ 3% low and 37% (76 cases); Tauc gap 13% low and 23% (31 cases, and 1 with no value). Over amorphous materials of all sorts, they were 1% high and 2% for 50 bond lengths, and 1% high and 13% for 53 coordination numbers. No formation energy or thermal conductivity was compared.", "properties": {"density": {"bar": "met", "least_change_taken_as_resolved": "12%"}, "Young's modulus": {"bar": "missed, with an error in a change of 21% (23% among films), against a bar of 11% and 64% for predicting no change", "least_change_taken_as_resolved": "26%"}, "refractive index": {"bar": "missed, with an error in a change of 4.1% among films, against a bar of 3.5% and 19% for predicting no change", "least_change_taken_as_resolved": "7%"}, "dielectric constant κ": {"bar": "missed, with an error in a change of 37% (45% among films), against a bar of 15% and 90% for predicting no change", "least_change_taken_as_resolved": "57%"}, "Tauc gap": {"bar": "missed, with an error in a change of 23%, against a bar of 9% and 39% for predicting no change", "least_change_taken_as_resolved": "26%"}, "mean bond length": {"bar": "missed, with an error in a change of 2.7% among films, against a bar of 2% and 22% for predicting no change", "least_change_taken_as_resolved": "4%"}, "mean coordination number": {"bar": "missed, with an error in a change of 13% (15% among films), against a bar of 10% and 69% for predicting no change", "least_change_taken_as_resolved": "17%"}}}, "atoms_in_the_cell": {"Hf": 8, "La": 5, "O": 63, "Si": 7, "Y": 17}, "density_g_per_cm3": 5.924, "youngs_modulus_gpa": 123.581, "mean_coordination": 6.108, "mean_bond_length_angstrom": 2.216, "formation_energy_ev_per_atom": -3.674, "bulk_modulus_gpa": 108.618, "shear_modulus_gpa": 47.155, "failures": [], "structure_from_the_learned_potential": {"cubic_cell_side_angstrom": 11.082, "positions_angstrom": {"Hf": [[3.901, 9.571, 5.304], [10.297, 6.32, 3.282], [9.059, 0.107, 3.429], [1.738, 0.378, 7.064], [0.703, 8.811, 1.812], [5.621, 0.555, 10.499], [5.229, 6.265, 0.535], [2.566, 6.209, 7.148]], "La": [[7.175, 8.133, 9.592], [5.955, 1.338, 3.693], [11.009, 3.131, 9.041], [8.653, 0.315, 7.176], [10.801, 8.85, 8.87]], "O": [[10.07, 5.157, 5.007], [1.18, 5.212, 2.937], [2.141, 10.445, 1.781], [9.633, 2.945, 0.304], [6.258, 0.53, 8.204], [5.712, 6.293, 2.711], [2.437, 2.644, 2.793], [6.192, 6.082, 9.874], [1.714, 7.272, 8.695], [5.944, 9.954, 5.946], [4.53, 8.423, 3.726], [9.859, 2.341, 7.07], [5.804, 6.737, 5.295], [5.762, 3.459, 7.847], [7.613, 6.241, 0.99], [9.019, 9.012, 0.236], [9.308, 6.854, 9.337], [0.712, 9.307, 10.965], [3.89, 10.852, 7.065], [7.573, 3.992, 4.678], [3.797, 7.299, 10.565], [5.796, 8.298, 0.904], [2.377, 7.616, 1.917], [3.952, 4.498, 10.126], [9.761, 11.019, 9.607], [8.343, 9.079, 7.73], [8.566, 4.422, 9.326], [7.793, 2.342, 2.272], [10.873, 10.199, 3.091], [10.273, 5.175, 7.605], [9.016, 9.86, 5.038], [4.924, 3.296, 4.412], [5.436, 9.13, 8.375], [3.284, 5.295, 1.407], [1.793, 1.739, 8.531], [3.784, 4.755, 6.545], [2.057, 1.886, 5.625], [10.455, 7.21, 1.451], [4.527, 2.09, 10.024], [9.082, 0.499, 1.039], [4.047, 10.982, 3.813], [0.419, 4.748, 10.988], [0.558, 7.734, 3.737], [1.964, 10.203, 5.263], [8.162, 1.211, 4.872], [1.645, 2.212, 0.251], [3.372, 8.0, 6.597], [7.263, 1.976, 10.747], [10.636, 1.813, 3.429], [8.554, 7.235, 3.789], [3.421, 6.081, 3.946], [3.961, 10.378, 10.585], [9.58, 4.68, 2.318], [10.274, 7.475, 6.381], [5.114, 0.856, 1.372], [10.987, 10.632, 6.943], [5.769, 4.173, 0.99], [1.206, 5.75, 5.874], [7.263, 10.458, 10.451], [7.395, 10.321, 2.813], [7.75, 6.092, 7.225], [1.866, 4.641, 8.428], [1.783, 10.154, 8.681]], "Si": [[8.837, 10.545, 10.848], [4.909, 6.86, 3.968], [5.474, 10.46, 7.447], [2.475, 6.127, 2.559], [10.724, 5.933, 6.237], [8.848, 5.656, 8.317], [8.411, 2.026, 0.808]], "Y": [[4.248, 9.764, 1.785], [7.81, 8.046, 5.846], [6.057, 4.59, 6.084], [9.465, 3.0, 5.005], [11.059, 9.196, 5.178], [3.576, 3.219, 8.34], [1.725, 0.71, 3.57], [7.72, 8.243, 1.967], [9.506, 5.551, 0.18], [6.363, 3.872, 9.828], [2.852, 3.742, 4.671], [2.211, 5.78, 10.35], [3.403, 8.754, 9.04], [3.799, 3.036, 0.889], [0.382, 3.306, 1.724], [1.861, 0.165, 10.647], [7.281, 4.622, 2.607]]}}, "structure_relaxed_by_dft": {"cubic_cell_side_angstrom": 11.069, "positions_angstrom": {"Hf": [[3.894, 9.575, 5.295], [10.3, 6.313, 3.282], [9.046, 0.109, 3.425], [1.72, 0.378, 7.051], [0.712, 8.804, 1.805], [5.613, 0.566, 10.485], [5.235, 6.248, 0.547], [2.57, 6.2, 7.144]], "La": [[7.155, 8.117, 9.571], [5.946, 1.356, 3.718], [10.997, 3.111, 9.057], [8.649, 0.304, 7.163], [10.778, 8.836, 8.852]], "O": [[10.051, 5.153, 5.008], [1.169, 5.198, 2.945], [2.148, 10.417, 1.79], [9.621, 2.944, 0.307], [6.244, 0.544, 8.201], [5.697, 6.284, 2.719], [2.431, 2.65, 2.788], [6.2, 6.064, 9.867], [1.7, 7.265, 8.681], [5.934, 9.975, 5.926], [4.503, 8.425, 3.711], [9.869, 2.324, 7.072], [5.793, 6.754, 5.299], [5.752, 3.444, 7.827], [7.592, 6.228, 1.0], [9.028, 8.994, 0.151], [9.299, 6.839, 9.33], [0.729, 9.289, 10.944], [3.872, 10.861, 7.057], [7.563, 3.983, 4.688], [3.811, 7.282, 10.541], [5.808, 8.278, 0.907], [2.352, 7.571, 1.866], [3.961, 4.496, 10.116], [9.753, 11.053, 9.575], [8.346, 9.062, 7.728], [8.557, 4.398, 9.318], [7.802, 2.33, 2.288], [10.837, 10.168, 3.071], [10.27, 5.151, 7.603], [8.997, 9.857, 5.04], [4.912, 3.308, 4.399], [5.423, 9.121, 8.342], [3.293, 5.27, 1.417], [1.789, 1.728, 8.533], [3.788, 4.752, 6.54], [2.053, 1.895, 5.623], [10.391, 7.235, 1.468], [4.511, 2.091, 10.005], [9.072, 0.487, 1.028], [4.04, 10.991, 3.818], [0.419, 4.764, 11.003], [0.589, 7.724, 3.73], [1.955, 10.201, 5.254], [8.143, 1.213, 4.867], [1.614, 2.201, 0.252], [3.356, 8.0, 6.578], [7.248, 1.97, 10.746], [10.62, 1.793, 3.43], [8.562, 7.245, 3.794], [3.408, 6.082, 3.949], [3.97, 10.361, 10.573], [9.567, 4.676, 2.326], [10.298, 7.464, 6.392], [5.097, 0.878, 1.374], [10.967, 10.598, 6.932], [5.771, 4.161, 0.997], [1.22, 5.714, 5.863], [7.245, 10.447, 10.436], [7.39, 10.298, 2.792], [7.745, 6.086, 7.218], [1.866, 4.639, 8.423], [1.78, 10.144, 8.659]], "Si": [[8.828, 10.542, 10.803], [4.893, 6.866, 3.97], [5.455, 10.467, 7.432], [2.469, 6.106, 2.557], [10.726, 5.913, 6.239], [8.843, 5.636, 8.312], [8.404, 2.019, 0.814]], "Y": [[4.281, 9.77, 1.781], [7.794, 8.041, 5.837], [6.047, 4.598, 6.084], [9.456, 2.99, 5.01], [11.042, 9.18, 5.169], [3.566, 3.211, 8.325], [1.737, 0.713, 3.559], [7.759, 8.232, 1.943], [9.485, 5.542, 0.184], [6.349, 3.862, 9.813], [2.834, 3.753, 4.669], [2.212, 5.778, 10.348], [3.392, 8.745, 9.03], [3.798, 3.022, 0.903], [0.376, 3.298, 1.731], [1.862, 0.162, 10.621], [7.27, 4.616, 2.623]]}}, "run_times": ["melt and quench on the learned potential PET-MAD-S 1.6 (with VASP's single points, to correct its pressure), 6 runs (100 to 103 atoms): 6,099 to 10,372 s each on 4 vCPUs (AMD EPYC).", "r²SCAN+rVV10 relaxation in VASP, 6 runs (100 to 103 atoms): 522 to 2,539 s each on 16 vCPUs (AMD EPYC, Intel Xeon).", "r²SCAN response to a field in VASP, 4 runs (100 to 103 atoms): 2,263 to 3,492 s each on 16 vCPUs (AMD EPYC).", "r²SCAN+rVV10 force constants in VASP, 4 runs (100 to 103 atoms): 543 to 1,047 s each on 16 vCPUs (AMD EPYC, Intel Xeon).", "r²SCAN+rVV10 elastic constants in VASP, 6 runs (100 to 103 atoms): 974 to 1,623 s each on 16 vCPUs (AMD EPYC, Intel Xeon).", "HSE06 levels in VASP, 4 runs (100 to 103 atoms): 286 to 429 s each on 16 vCPUs (AMD EPYC).", "r²SCAN optical spectrum in VASP, 4 runs (100 to 103 atoms): 834 to 1,106 s each on 16 vCPUs (AMD EPYC)."]}